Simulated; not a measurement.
{"formula": "RbAgZrTe3", "space_group": "P2_1/m", "property": "spin–orbit splittings at the band edges", "method": {"name": "r²SCAN with spin–orbit coupling", "program": "dft", "known_error": "In our tests on 11 semiconductors with no atom heavier than tellurium, r²SCAN's split-off energies were typically 5% under the measured ones (in Carrier and Wei, arXiv:cond-mat/0403409), while its gaps are usually too narrow, and its spin splittings have had only one test against measurement (Sakano et al., arXiv:1205.3005)."}, "notes": ["The bands, and so the gap, were made self-consistent with spin–orbit coupling, with no atom moved.", "The crystal has an inversion, which with time reversal keeps every level twofold, so no band's spins are split.", "Coordinates of k are in the reciprocal axes of the conventional cell.", "The remaining notes are on the crystal's structure and ground state.", "The ground state's two gaps alone don't show whether spin–orbit coupling has inverted the bands.", "r²SCAN+rVV10 puts Cu's and Ag's filled d levels too high, so such a compound's gap is typically 0.6 to 1.1 eV too narrow, and can close.", "With spin–orbit coupling a gap in r²SCAN+rVV10 is usually too narrow, unless the bands are inverted, so it needn't be nearer the real one than the gap without."], "caution": "Some of these results are doubtful; see the notes after them.", "structure": {"cell": {"a": 8.987, "b": 4.237, "c": 10.872, "beta": 111.55}, "sites": [["Rb", "2e", 0.2422, 0.25, 0.2121], ["Ag", "2e", 0.4255, 0.25, 0.8992], ["Zr", "2e", 0.8025, 0.25, 0.3338], ["Te", "2e", 0.4074, 0.25, 0.6381], ["Te", "2e", 0.7638, 0.25, 0.0625], ["Te", "2e", 0.9539, 0.25, 0.6279]], "relaxed_in": "r²SCAN+rVV10", "starting_structure": "a calculated one, made by putting other elements into a structure from the Materials Project or the Crystallography Open Database and relaxing it with the learned potential PET-OMat"}, "values": {"r²SCAN_gap_without_the_coupling_eV": 0.34, "r²SCAN_gap_with_the_coupling_eV": 0.21, "valence_top_at": "Γ", "conduction_bottom_at": "zone-boundary point k = (0, 0, 0.5)", "valence_spin_splitting_meV": 0, "valence_spin_splitting_coefficient_α_eV_Å": 0, "conduction_spin_splitting_meV": 0, "conduction_spin_splitting_coefficient_α_eV_Å": 0}, "ground_state": {"method": "r²SCAN+rVV10", "program": "dft", "energy_above_hull_meV_per_atom": 0, "magnetic_order": "none"}, "notes_on_the_results": {"notes": ["In so narrow a gap the coupling may have inverted the bands, which this calculation doesn't check.", "Without the coupling, neither edge is a threefold level that lies clear of the other bands, so no split-off energy is given."]}, "run_times": {"this_property": ["r²SCAN single point, 2 runs (12 atoms): 14 s (24 k-points) and 30 s (120 k-points) on 4 vCPUs (Intel Xeon).", "r²SCAN single point with band energies (12 atoms, 60 k-points, bands at 120 k-points): 11 s on 16 vCPUs (AMD EPYC).", "r²SCAN single point with band energies (12 atoms, 60 k-points, bands at 20 k-points): 30 s on 4 vCPUs (Intel Xeon).", "r²SCAN+SOC single point with band energies (12 atoms, 48 k-points, with a search for the band edges over many further k-points): 11 s on 16 vCPUs (AMD EPYC).", "Together these used 11 vCPU-minutes."]}}